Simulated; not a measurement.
{"formula": "VPtAl2", "space_group": "P4/mmm", "property": "orbital make-up of the electronic states", "method": {"name": "r²SCAN, with Löwdin's projections of the states", "program": "our DFT code", "known_error": "In our tests on 61 crystals, our DFT code and VASP agreed within 0.05 eV on a centre and 1 point on a share nine times in ten, but another choice of orbitals often changes a share by 10 to 60% of itself, and typically moves a centre by 0.1 eV, or by 0.3 for an early metal's d and 0.7 for a metal's p."}, "notes": ["Our DFT code projects the states on free atoms' orbitals, made orthogonal by Löwdin's method, and our own script averages over energy, so counts and shares are approximate.", "A shell's centre is the mean energy of the middle 80% of its filled states, over all its element's atoms, and its marks are the means around their 10% and 90% points. Its count includes its share of the bonds, so a formally empty shell has one too.", "Energies are from the Fermi level, and states are counted down to −12 eV, or −17 for V 3d and Al 3p. A shell may have gaps between its marks, so its centre is a mean and needn't be a level. Weight in a distant band can pull a mark far out, and the centre too.", "Densities of states are of both spins, and are converged to about 5%, except beside narrow peaks and in dips. Those at the Fermi level are averaged over about 0.1 eV, so beside a steep edge they take in its tail.", "The rest of the states lies in shells that aren't named, such as most elements' outer s, or in no orbital, as between the atoms. Most metals' empty p shells aren't projected on, so their neighbours' counts and shares take in part of that weight.", "These states are calculated without spin–orbit coupling, which would split Pt 5d.", "The remaining notes are on the crystal's structure and ground state.", "r²SCAN can give a metal moments that are too large, or that the real one lacks, and can choose the wrong order."], "structure": {"cell": {"a": 4.1, "c": 3.443}, "sites": [["V", "1a", 0, 0, 0], ["Pt", "1c", 0.5, 0.5, 0], ["Al", "2e", 0, 0.5, 0.5]], "relaxed_in": "r²SCAN", "starting_structure": "a calculated one from the Alexandria database"}, "values": {"filled_shells": {"V 3d": {"electrons_per_atom": 4.0, "centre_eV": -1.46, "lower_mark_eV": -4.6, "upper_mark_eV": -0.3}, "Pt 5d": {"electrons_per_atom": 9.0, "centre_eV": -4.02, "lower_mark_eV": -5.8, "upper_mark_eV": -1.7}, "Al 3p": {"electrons_per_atom": 2.3, "centre_eV": -3.95, "lower_mark_eV": -7.8, "upper_mark_eV": -0.9}}, "states_at_the_fermi_level_per_eV_per_atom": 0.39, "mean_states_per_eV_per_atom_in_ranges_from_the_fermi_level": {"−1.5 to 0 eV": 0.7, "−0.3 to 0 eV": 0.52, "0 to 0.3 eV": 0.33, "0 to 1.5 eV": 0.34}, "shares_at_the_fermi_level_percent": {"V 3d": 57, "Al 3p": 21, "Pt 5d": 8, "the rest": 14}, "states_at_the_fermi_level_per_eV_per_atom_of_its_element": {"V 3d": 0.9, "Pt 5d": 0.12, "Al 3p": 0.16}}, "ground_state": {"method": "r²SCAN", "program": "our DFT code", "energy_above_hull_meV_per_atom": 88, "magnetic_order": "antiferromagnetic"}, "notes_on_the_results": {"notes": ["Within 1.5 eV of the Fermi level the density of states, per eV and atom and averaged over about 0.1 eV, is highest (0.88) at −1.05 eV. It stays above half of that from −2.53 to −0.08 eV, which reaches beyond those 1.5 eV. Within 1.5 eV of the Fermi level it is lowest (0.25) at +0.60 eV."]}, "run_times": {"this_property": ["Our DFT code, r²SCAN single point with density of states (8 atoms, 405 k-points, 2,560-point k-mesh for the density of states, spin-polarised): 11 s on 16 vCPUs (AMD EPYC)."]}}